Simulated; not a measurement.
{"title": "On CoCl₂(10-14) with one added CoCl₂ unit, one Co atom takes 1 OCH₃ in exchange for the surface's halide", "sort": "ligand exchange", "process": "A model of a step in thermal atomic layer etching. Materials and reagents are varied systematically, so this pair needn't be a known or workable etch.", "surface": "CoCl₂(10-14) with one added CoCl₂ unit. The reacting atom is the added Co. As prepared it has 4 Cl as neighbours, of which 1 Cl is terminal. But the starting surface here is a rebuilt form that a search found, 0.15 eV below the prepared one in r²SCAN+rVV10, in which the Co atom has moved 2.9 Å and has 4 Cl as neighbours.", "notation": "Each energy is that of its equation's right side less the left, so it's negative where energy is released. What isn't in square brackets is a gas.", "series": [{"series": "On chlorides, heavier halides and chlorinated surfaces, a metal atom takes 1 OCH₃ in exchange for the surface's halide", "what_changes": "the surface", "here": "CoCl₂(10-14) with one added CoCl₂ unit"}, {"series": "On CoCl₂(10-14) with one added CoCl₂ unit, one Co atom takes 1 of an anionic ligand in exchange for the surface's halide", "what_changes": "the ligand", "here": "OCH₃"}, {"series": "On CoCl₂(10-14) with one added CoCl₂ unit, one Co atom takes one OCH₃ after another", "what_changes": "their number", "here": 1}], "method": {"slab": "The slab was cut from the crystal, at r²SCAN+rVV10's lattice, as a stoichiometric and nonpolar one whose ending the learned potential PET-MAD chose. Both its sides were relaxed in r²SCAN+rVV10 before its lowest atoms were held. One formula unit was then put on top, in the lowest place that the potential found, as a model of a rough surface. Its ions start in high spin, all parallel. The searches for lower electronic states keep that order, and no Hubbard U is used. For this record DFT relaxed all but the 18 held atoms of the slab's 75 (Co₂₅Cl₅₀), in a periodic cell of 12.70 by 12.70 Å at 67° (1.49 nm²) that is 30 Å high.", "dft": "Plane-wave PAW DFT in our DFT code, with a cutoff of 570 eV (around which the plane waves fade out), the Γ point alone, Gaussian smearing of 0.02 eV and a dipole correction. Each gas is one molecule in a box, at the same cutoff. Structures were converged on r²SCAN+rVV10's own forces, to 0.03 eV/Å unless a doubt says otherwise, by our optimiser, in which a learned potential only chooses the next point. Each energy is then a single point with a search for lower electronic states, magnetic ones included. The values in HSE06-D3(BJ), rev-vdW-DF2, RPBE and ωB97M-V are such single points on r²SCAN+rVV10's structures, and not those methods' own minima or saddles. RPBE has no dispersion term, so can put a state that dispersion binds, as it does a large adsorbed molecule, far too high.", "search": "Each changed surface was searched with the potential PET-MAD-S 1.6, learned from r²SCAN without spin, with D3(BJ) added, in 240 to 480 relaxations from random starts, short hot dynamics, ligands placed anew and hops of anions. That potential was shown Mg in place of Co, and Zn for the reacting atom. The lowest forms were then annealed and ranked again by a second learned potential, for further starts. Only forms in which every ligand is whole and bonded to the reacting atom, and no other metal atom has moved by over 1.6 Å, were counted. Those counts include a deeper search, from new starts and with more moves of anions, for the surface without its Co atom and 2 Cl. The vacancy was also searched without the limit on moves, which gained 0.1 eV at most. More starts were then made from these states' forms and their relatives' (with other ligands, or more or fewer, on this slab or a like one), and most were first relaxed and ranked with a second learned potential. Such a start led DFT to the given form of [the starting surface]. This record's counts and times leave out that ranking, and the starts that weren't kept. Molecules' shapes and spins were searched with the learned potential OrbMol-v2. DFT relaxed the lowest one or few of each, and its own lowest is given. A lower form may exist.", "crystal": "The bulk crystal is CoCl₂ in the space group R-3m, relaxed in r²SCAN+rVV10, with a 7×7×7 mesh of k-points. It starts as a ferromagnet, and its largest moment in μB ends at 2.7 in HSE06-D3(BJ), 2.5 in RPBE, 2.5 in rev-vdW-DF2, 2.6 in r²SCAN+rVV10 and 2.7 in ωB97M-V."}, "known_errors": ["This sort missed our check against the temperatures at which chlorosilanes and TiCl₄ begin to etch fluoride powders, which tests only an order. Over 17 cases, the energy of an atom's whole removal from one flat face in r²SCAN+rVV10 put 28 of 38 like pairs (74%) in the measured order, where the mark was 75% and chance gives 50%. Those cases rest on seven slabs, and no other ligand or sort of surface was tested.", "A search with twice the effort and another seed led DFT to a form of one of the changed surfaces over 0.1 eV lower in 11 of 46 repeated cases (by up to 1.33 eV). Those repeats were made without any deeper search. On halides, slabs with 1.5 to 2.1 times the atoms changed 12 cases' energies by 0.076 eV on average (2.1% of their mean size), and by at most 0.22. VASP, on the same structures and where it found the same total moments, changed 26 cases' energies by 0.035 eV on average (1.3% of their mean size), and by at most 0.18. A finer k-mesh changed 24 cases' energies by 0.007 eV on average (0.2% of their mean size), and by at most 0.08.", "With two or more ligands on the atom, one search alone can miss a far lower form. ", "Molecules and crystals passed our check of the changes between like cases, against measured or tabulated enthalpies, which include the vibrations that these energies lack. r²SCAN+rVV10's mean errors, with their shares of the enthalpies' mean size, were 0.17 eV (5%) for 19 sublimations of halides, 0.10 eV (9%) for 13 gaseous dimers and adducts, 0.31 eV (33%) for 9 gas reactions that each exchange two to four F for Cl (half of it from InF₃ alone) and 0.33 eV (35%) for 4 reactions that form gaseous acetylacetonates. In the first two groups its values mostly lie above the enthalpies. On r²SCAN+rVV10's structures the four shares were 4, 8, 50 and 52% in HSE06-D3(BJ); 11, 10, 39 and 46% in rev-vdW-DF2; 43, 42, 41 and 53% in RPBE; 4, 5, 35 and 24% in ωB97M-V.", "Energies are electronic ones, extrapolated to no smearing, with no zero-point, thermal or entropy terms and no spin–orbit coupling. They hold for this slab and coverage, and the slab's size wasn't varied for this case.", "These are differences between minima. No barrier was calculated, nor any decomposition of the ligands, and each gas is the one written molecule, though some would condense or form larger ones."], "values": [{"quantity": "energy to take up the last ligand from its acid", "definition": "[the starting surface] + CH₃OH → [the surface with 1 OCH₃ on its Co atom and 1 Cl fewer] + HCl", "eV": {"r²SCAN+rVV10": 0.31, "HSE06-D3(BJ)": 0.38, "rev-vdW-DF2": 0.39, "RPBE": 0.62}, "agreement": "The 3 methods with dispersion agree on the sign, and span 0.08 eV, or 26% of r²SCAN+rVV10's value. RPBE, without dispersion, has the same sign as r²SCAN+rVV10."}, {"quantity": "energy for the atom to leave with its ligands", "definition": "[the surface with 1 OCH₃ on its Co atom and 1 Cl fewer] → [the surface without its Co atom and 2 Cl] + CoCl(OCH₃)", "eV": {"r²SCAN+rVV10": 1.87, "HSE06-D3(BJ)": 1.76, "rev-vdW-DF2": 1.55, "RPBE": 0.35}, "agreement": "The 3 methods with dispersion agree on the sign, and span 0.32 eV, or 17% of r²SCAN+rVV10's value. RPBE, without dispersion, has the same sign as r²SCAN+rVV10."}, {"quantity": "energy for the atom to leave as its plain halide", "definition": "[the starting surface] → [the surface without its Co atom and 2 Cl] + CoCl₂", "eV": {"r²SCAN+rVV10": 1.56, "HSE06-D3(BJ)": 1.38, "rev-vdW-DF2": 1.44, "RPBE": 0.37, "ωB97M-V": 1.33}, "agreement": "The 4 methods with dispersion agree on the sign, and span 0.23 eV, or 15% of r²SCAN+rVV10's value. RPBE, without dispersion, has the same sign as r²SCAN+rVV10."}, {"quantity": "energy of the whole removal from this site", "definition": "[the starting surface] + CH₃OH → [the surface without its Co atom and 2 Cl] + CoCl(OCH₃) + HCl", "eV": {"r²SCAN+rVV10": 2.19, "HSE06-D3(BJ)": 2.14, "rev-vdW-DF2": 1.95, "RPBE": 0.97, "ωB97M-V": 2.08}, "agreement": "The 4 methods with dispersion agree on the sign, and span 0.24 eV, or 11% of r²SCAN+rVV10's value. RPBE, without dispersion, has the same sign as r²SCAN+rVV10."}, {"quantity": "energy of the whole removal from the bulk crystal", "definition": "[one Co atom's share of the bulk crystal] + CH₃OH → CoCl(OCH₃) + HCl", "eV": {"r²SCAN+rVV10": 2.93, "HSE06-D3(BJ)": 3.11, "rev-vdW-DF2": 2.39, "RPBE": 1.37, "ωB97M-V": 3.13}, "agreement": "The 4 methods with dispersion agree on the sign, and span 0.74 eV, or 25% of r²SCAN+rVV10's value. RPBE, without dispersion, has the same sign as r²SCAN+rVV10."}], "notes": ["In RPBE and rev-vdW-DF2 a slab has next to no gap where r²SCAN+rVV10 gives it one, so those values are less sure.", "HSE06-D3(BJ)'s values are less sure, since the program warned of the starting surface, the surface with 1 OCH₃ on its Co atom and 1 Cl fewer and the surface without its Co atom and 2 Cl (dispersion reference change)."], "states": {"about": "All of these are r²SCAN+rVV10's, unless a key names another method. An atom's number is its place in the cell, and a bonded neighbour is any atom within about 1.3 times the sum of the covalent radii. Atoms' moments are Hirshfeld's. A slab's gap and edges are those of the whole thin slab at its k-points, surface states and underside included, so they aren't the material's own. Where a molecule has no bound empty level, its LUMO is a state of its box. The dipole is the whole cell's, and is positive where its positive end is on top. Numbers differ from state to state. Positions are those of the reacting atom, its ligands and their bonded neighbours, or of the atoms around a vacancy, with the vacuum along +z.", "each": [{"state": "the starting surface", "formula": "Co₂₅Cl₅₀", "other_starts_relaxed_by_dft_lie_higher_by_eV": [0.15], "bonded_neighbours_Å": {"Co73": "Cl74 2.19, Cl75 2.19, Cl63 2.30, Cl45 2.39"}, "bonds_that_tie_it_to_the_surface_Å": {"Co73": [2.19, 2.19, 2.3, 2.39]}, "bader_charges_e": {"Co73": 1.1}, "moments_muB": {"cell": 75.0, "Co73": 2.51, "sizes on the other Co": "2.62 to 2.64"}, "gap_eV": {"r²SCAN+rVV10": 1.24, "HSE06-D3(BJ)": 3.71}, "band_edges_from_the_vacuum_eV": {"r²SCAN+rVV10": {"highest_filled": -6.59, "lowest_empty": -5.35}, "HSE06-D3(BJ)": {"highest_filled": -7.79, "lowest_empty": -4.08}}, "dipole_e_Å": -0.15, "positions_Å": "Cl45 9.24 -4.32 13.93; Cl63 7.39 -1.58 14.16; Co73 8.33 -3.00 15.70; Cl74 10.11 -1.91 16.36; Cl75 6.64 -4.23 16.36"}, {"state": "the surface with 1 OCH₃ on its Co atom and 1 Cl fewer", "formula": "Co₂₅CH₃OCl₄₉", "other_starts_relaxed_by_dft_lie_higher_by_eV": [0.0, 0.0, 0.22], "bonded_neighbours_Å": {"Co72": "O75 1.96, Cl74 2.18, Cl73 2.18, Cl45 2.48"}, "bonds_that_tie_it_to_the_surface_Å": {"Co72": [2.18, 2.18, 2.48]}, "ligands'_bonds_to_metal_atoms_Å": ["OCH₃: O75–Co15 2.13, O75–Co17 2.13, O75–Co72 1.96"], "rise_from_its_starting_place_Å": 0.15, "bader_charges_e": {"Co72": 1.14, "O75": -1.18, "sum over the ligands": -0.6}, "moments_muB": {"cell": 75.0, "Co72": 2.54, "O75": 0.22, "sizes on the other Co": "2.62 to 2.65"}, "gap_eV": {"r²SCAN+rVV10": 1.02, "HSE06-D3(BJ)": 3.85}, "band_edges_from_the_vacuum_eV": {"r²SCAN+rVV10": {"highest_filled": -6.3, "lowest_empty": -5.27}, "HSE06-D3(BJ)": {"highest_filled": -7.74, "lowest_empty": -3.89}}, "dipole_e_Å": -0.12, "positions_Å": "Co15 9.86 -1.91 13.96; Co17 6.74 -3.98 13.96; Cl45 9.33 -4.49 13.94; Co72 8.45 -3.18 15.85; Cl73 10.20 -2.01 16.42; Cl74 6.70 -4.34 16.42; O75 7.77 -2.15 14.33; C76 6.98 -0.96 14.47; H77 6.06 -1.19 15.02; H78 6.73 -0.60 13.47; H79 7.55 -0.20 15.00"}, {"state": "CH₃OH", "formula": "CH₄O", "bonded_neighbours_Å": {"H1": "O2 0.96"}, "bader_charges_e": {"H1": 0.56, "O2": -1.11}}, {"state": "HCl", "formula": "HCl", "bonded_neighbours_Å": {"H1": "Cl2 1.28"}, "bader_charges_e": {"H1": 0.29, "Cl2": -0.29}}, {"state": "the surface without its Co atom and 2 Cl", "formula": "Co₂₄Cl₄₈", "other_starts_relaxed_by_dft_lie_higher_by_eV": [1.27], "bonded_neighbours_Å": {"Cl62": "Co15 2.32, Co17 2.32", "Cl45": "Co7 2.42, Co17 2.49, Co15 2.49", "Co17": "Cl62 2.32, Cl63 2.32, Cl47 2.35, Cl49 2.49, Cl45 2.49", "Co15": "Cl62 2.32, Cl72 2.32, Cl44 2.35, Cl60 2.49, Cl45 2.49", "Cl72": "Co10 2.32, Co15 2.32", "Co10": "Cl61 2.32, Cl72 2.32, Cl58 2.35, Cl60 2.49, Cl59 2.49"}, "moments_muB": {"cell": 72.0, "sizes on the other Co": "2.62 to 2.64"}, "gap_eV": {"r²SCAN+rVV10": 1.56, "HSE06-D3(BJ)": 3.9}, "dipole_e_Å": 0.01, "positions_Å": "Co10 17.50 11.90 13.64; Co15 14.56 9.95 13.64; Co17 11.62 8.00 13.64; Cl45 14.06 7.51 13.74; Cl62 12.31 10.15 14.15; Cl72 15.25 12.10 14.15"}, {"state": "CoCl(OCH₃)", "formula": "CoCH₃OCl", "other_starts_relaxed_by_dft_lie_higher_by_eV": [0.0], "bonded_neighbours_Å": {"Co1": "O3 1.70, Cl2 2.06"}, "bader_charges_e": {"Co1": 1.08, "Cl2": -0.58, "O3": -1.15}, "moments_muB": {"molecule": 3.0, "Co1": 2.49, "O3": 0.29, "Cl2": 0.16}, "homo_lumo_gap_eV": {"r²SCAN+rVV10": 1.81, "HSE06-D3(BJ)": 4.31}, "positions_Å": "Co1 8.36 7.34 9.70; Cl2 9.17 6.64 11.47; O3 7.72 7.94 8.25; C4 7.29 8.58 7.09; H5 8.14 8.83 6.45; H6 6.62 7.92 6.53; H7 6.75 9.50 7.34"}, {"state": "CoCl₂", "formula": "CoCl₂", "bonded_neighbours_Å": {"Co1": "Cl2 2.06, Cl3 2.06"}, "bader_charges_e": {"Co1": 1.06, "Cl3": -0.53}, "moments_muB": {"molecule": 3.0, "Co1": 2.58, "Cl2": 0.21, "Cl3": 0.21}}]}, "run_times": ["r²SCAN+rVV10 relaxation in our DFT code, with the learned potential PET-MAD choosing the steps, 11 runs (72 to 79 atoms): 349 to 2,780 s each on 16 vCPUs (AMD EPYC, AMD EPYC 9755, Intel Xeon).", "r²SCAN+rVV10 single point in our DFT code, with a search for lower electronic states, 11 runs (72 to 79 atoms): 265 to 919 s each on 16 vCPUs (AMD EPYC, AMD EPYC 9755, Intel Xeon).", "search for low forms with the learned potential PET-MAD and D3(BJ), 5 runs (72 to 79 atoms): 703 to 1,332 s each on 16 vCPUs (AMD EPYC, Intel Xeon).", "search for low forms with the learned potential PET-MAD and D3(BJ) (75 atoms): 936 s on 32 vCPUs (AMD EPYC).", "rev-vdW-DF2 single point in our DFT code, with a search for lower electronic states, 4 runs (72 to 79 atoms): 110 to 640 s each on 16 vCPUs (AMD EPYC, AMD EPYC 9755, Intel Xeon).", "RPBE single point in our DFT code, with a search for lower electronic states, 4 runs (72 to 79 atoms): 76 to 450 s each on 16 vCPUs (AMD EPYC, AMD EPYC 9755).", "HSE06-D3(BJ) single point in our DFT code, with a search for lower electronic states, 4 runs (72 to 79 atoms): 43 to 46 s each on one H100.", "ωB97M-V single point in our DFT code, with a search for lower electronic states, 2 runs (72 to 75 atoms): 138 to 149 s each on one H100.", "anneals by molecular dynamics, and relaxations with a learned potential, and not DFT, 3 runs (72 to 79 atoms): 70 to 110 s each on one shared H100.", "search for a molecule's low forms with the learned potential OrbMol-v2, 4 runs (2 to 7 atoms): 9 to 25 s each on 8 vCPUs (AMD EPYC, Intel Xeon).", "r²SCAN+rVV10 relaxation of a molecule in our DFT code, with the learned potential OrbMol-v2 choosing the steps, 5 runs (2 to 7 atoms): 13 to 1,614 s each on 16 vCPUs (AMD EPYC, Intel Xeon).", "r²SCAN+rVV10 single point of a molecule in our DFT code, with a search for lower electronic states, 5 runs (2 to 7 atoms): 37 to 809 s each on 8 vCPUs (AMD EPYC, AMD EPYC 9755, Intel Xeon).", "rev-vdW-DF2 single point of a molecule in our DFT code, with a search for lower electronic states, 4 runs (2 to 7 atoms): 20 to 82 s each on 8 vCPUs (AMD EPYC, AMD EPYC 9755).", "RPBE single point of a molecule in our DFT code, with a search for lower electronic states, 4 runs (2 to 7 atoms): 9 to 393 s each on 8 vCPUs (AMD EPYC, Intel Xeon).", "HSE06-D3(BJ) single point of a molecule in our DFT code, with a search for lower electronic states, 2 runs (2 to 6 atoms): 17 to 24 s each on 8 vCPUs (AMD EPYC).", "ωB97M-V single point of a molecule in our DFT code, with a search for lower electronic states, 2 runs (2 to 6 atoms): 60 to 80 s each on 8 vCPUs (AMD EPYC).", "ωB97M-V single point in our DFT code, with a search for lower electronic states (72 atoms): 126 s on one H200.", "HSE06-D3(BJ) single point of a molecule in our DFT code, with a search for lower electronic states (7 atoms): 19 s on one H100.", "ωB97M-V single point of a molecule in our DFT code, with a search for lower electronic states (7 atoms): 88 s on one H100.", "HSE06-D3(BJ) single point of a molecule in our DFT code, with a search for lower electronic states (3 atoms): 17 s on one H200.", "ωB97M-V single point of a molecule in our DFT code, with a search for lower electronic states (3 atoms): 27 s on one H200.", "r²SCAN+rVV10 single point of the bulk crystal in our DFT code, with a search for lower electronic states (3 atoms): 8 s on 16 vCPUs (AMD EPYC).", "rev-vdW-DF2 single point of the bulk crystal in our DFT code, with a search for lower electronic states (3 atoms): 6 s on 16 vCPUs (AMD EPYC).", "RPBE single point of the bulk crystal in our DFT code, with a search for lower electronic states (3 atoms): 6 s on 16 vCPUs (AMD EPYC).", "HSE06-D3(BJ) single point of the bulk crystal in our DFT code, with a search for lower electronic states (3 atoms): 100 s on 16 vCPUs (AMD EPYC).", "ωB97M-V single point of the bulk crystal in our DFT code, with a search for lower electronic states (3 atoms): 30 s on one H200."]}